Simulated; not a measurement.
{"formula": "K2CrNp2S6", "space_group": "C2/m", "property": "effective masses", "method": {"name": "r²SCAN+rVV10 without spin–orbit coupling or phonons, as the bare bands' conductivity masses, averaged over each edge's carriers at 300 K", "program": "The DFT code and BoltzTraP2 26.3.1"}, "notes": ["A carrier's mass is the harmonic mean over directions.", "The distance to the next band is the least at one k-point, among the states within 0.1 eV of the edge.", "A density-of-states mass is that of one band with both spins which would hold as many carriers.", "The moments are held in their order, which a real crystal may have lost at 300 K. Another order, even of nearly the same energy, can halve or double a heavy mass.", "Values are capped at 50 mₑ. A heavier mass is only rough, and the interpolation's noise can make it far too light.", "In reality an actinide's 5f bands are much changed by spin–orbit coupling and by correlation, which are left out, so the figures for any edge that is made of them are only a rough guide.", "Coordinates of k are in the reciprocal axes of the conventional cell.", "The remaining notes are on the crystal's structure and ground state.", "A partly filled 5f shell has several states in r²SCAN, and a calculation can end in one that is up to 0.1 eV per atom above the lowest, with another gap and another ranking of the magnetic orders.", "The ground state's moments on neptunium are the spins alone, without the orbital moments that spin–orbit coupling brings. The real moments on neptunium, and their order, may be quite different, or they may vanish.", "r²SCAN puts the filled 5f levels of neptunium too high and the empty ones too low, so the real gap may be much wider than r²SCAN's.", "The ground state's two gaps alone don't show whether spin–orbit coupling has inverted the bands.", "With spin–orbit coupling a gap in r²SCAN+rVV10 is usually too narrow, unless the bands are inverted, so it needn't be nearer the real one than the gap without.", "r²SCAN+rVV10 can choose the wrong magnetic order, or give one to a crystal that really has none."], "caution": "Some of these results are doubtful; see the notes after them.", "values": {"electron_mass_mₑ": 3.4, "electron_masses_by_direction_mₑ": {"along a": 1.8, "along b": 3.4, "normal to the ab plane": "over 50"}, "electron_density_of_states_mass_mₑ": 5.0, "effective_density_of_conduction_states_at_300_K_per_cm3": 2.8e+20, "conduction_bottom_at": "zone-boundary point k = (0, 1, 0.5)", "distance_to_the_next_conduction_band_of_its_spin_eV": 0.1, "distance_to_the_conduction_bottom_of_the_other_spin_eV": 0.81, "hole_mass_mₑ": 4.6, "hole_masses_by_direction_mₑ": {"along a": 1.7, "along b": 19, "normal to the ab plane": "over 50"}, "hole_density_of_states_mass_mₑ": 5.1, "effective_density_of_valence_states_at_300_K_per_cm3": 2.9e+20, "valence_top_at": "near k = (0.54, 0.04, −0.48)", "distance_to_the_next_valence_band_of_its_spin_eV": 0.09, "distance_to_the_valence_top_of_the_other_spin_eV": 1.69}, "structure": {"cell": {"a": 6.767, "b": 11.53, "c": 7.749, "beta": 107.34}, "sites": [["K", "4g", 0, 0.1718, 0], ["Cr", "2c", 0, 0, 0.5], ["Np", "4h", 0, 0.3336, 0.5], ["S", "4i", 0.2345, 0, 0.3084], ["S", "8j", 0.2201, 0.1527, 0.6935]], "relaxed_in": "r²SCAN+rVV10", "starting_structure": "a calculated one from the Alexandria database"}, "ground_state": {"method": "r²SCAN+rVV10", "program": "dft", "energy_above_hull_meV_per_atom": 70, "magnetic_order": "ferromagnetic", "kind_of_order_is_decided_in_this_method": false}, "notes_on_the_results": {"notes": ["Spin–orbit coupling, which is left out, takes much of r²SCAN+rVV10's gap, so the real masses may be far from these, and even several times lighter.", "Electrons, whose edge lies at the zone-boundary point k = (0, 1, 0.5): 1.77 mₑ along a, 3.41 along b and 70 normal to the ab plane, with a harmonic mean of 3.44. Their density-of-states mass, that of one band with both spins which would hold as many carriers as all their valleys do, is 4.99 mₑ. At the edge's own wavevector, the next band of its spin lies 0.33 eV higher. Among the states within 0.1 eV of the edge, that vertical distance falls to about 0.10 eV. The other spin's edge lies about 0.81 eV higher.", "Holes, whose edge lies at a point near k = (0.54, 0.04, −0.48): 1.69 mₑ along a, 19.1 along b and 110 normal to the ab plane, with a harmonic mean of 4.60. Their density-of-states mass, that of one band with both spins which would hold as many carriers as all their valleys do, is 5.15 mₑ. At the edge's own wavevector, the next band of its spin lies 0.23 eV lower. Among the states within 0.1 eV of the edge, that vertical distance falls to about 0.09 eV. The other spin's edge lies about 1.69 eV lower.", "The gap of these bands, 0.42 eV, is well under HSE06's, 1.41, so their edges may be other states than the real ones, or have other shapes.", "The real crystal may be a metal, without these band edges.", "The remaining notes are on the crystal's structure and ground state.", "The magnetic order is undecided, since an order that lay near or below parallel spins in rougher runs has no final run on this structure.", "Relaxing the crystal in its magnetic order failed or led to another order, so its structure is not its own minimum.", "A distortion to a lower symmetry shifts atoms by up to 0.07 Å, which is averaged out in the structure that is given."], "on_the_method": {"known_error": "We have no test on magnets or on bands as narrow as its electrons' and holes', whose masses depend strongly on the functional, and whose real carriers often hop as small polarons."}}, "run_times": {"this_property": ["r²SCAN+rVV10 single point with band energies, 6 runs (11 atoms, 360 k-points, spin-polarised): from 5.1 min (bands at 1 k-point) to 9.4 min (bands at 245 k-points) on 16 vCPUs (Intel Xeon), summing to 43 min.", "BoltzTraP2, band interpolation and Boltzmann transport (11 atoms, 8 bands, 542 irreducible k-points): 10 s on 4 vCPUs (AMD EPYC).", "Together these used 11 vCPU-hours."]}}